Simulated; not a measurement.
{"formula": "Cu10Te4S13", "space_group": "Cm", "property": "point defect", "of": {"defect": "Mg on Cu's site", "site": ["Cu", "4b", 0.2147, 0.2545, 0.4976]}, "method": {"name": "HSE06 supercell at one k-point, with the atoms held where r²SCAN left them after a search in PBEsol, and corrected for its size", "program": "VASP 6.6.1, with our DFT code for the band gap and the permittivities, and pydefect 0.10.1 for the correction"}, "notes": ["Only the nearest neighbours are listed, so longer bonds may be left out.", "A shallow level's depth isn't the hybrid's own, since the model takes its mass and permittivity from the study in r²SCAN.", "The remaining notes are on the crystal's structure and ground state.", "r²SCAN puts Cu's and Ag's filled d levels too high, so such a compound's gap is typically 0.6 to 1.1 eV too narrow, and can close."], "caution": "Some of these results are doubtful; see the notes after them.", "values": {"host_band_gap_eV": 1.25, "stable_charges": [1, 0], "further_charges_may_be_stable": true, "transition_levels": [{"charges": "+1/0", "above_valence_band_eV": 1.18, "below_conduction_band_eV": 0.07, "kind": "shallow donor"}]}, "structure": {"cell": {"a": 10.142, "b": 14.619, "c": 8.914, "beta": 124.49}, "sites": [["Cu", "2a", 0, 0, 0], ["Cu", "2a", 0.4311, 0, 0.9897], ["Cu", "4b", 0.0952, 0.3742, 0.7456], ["Cu", "4b", 0.2147, 0.2545, 0.4976], ["Cu", "4b", 0.3305, 0.1098, 0.2265], ["Cu", "4b", 0.3356, 0.3747, 0.2451], ["Te", "2a", 0.2112, 0, 0.5283], ["Te", "2a", 0.6991, 0, 0.4696], ["Te", "4b", 0.4698, 0.2646, 0.9831], ["S", "2a", 0.2286, 0, 0.02], ["S", "2a", 0.7419, 0, 0.7711], ["S", "2a", 0.9631, 0, 0.2229], ["S", "4b", 0.0781, 0.3867, 0.9921], ["S", "4b", 0.1995, 0.2363, 0.7438], ["S", "4b", 0.3419, 0.1263, 0.4807], ["S", "4b", 0.3693, 0.3747, 0.5203], ["S", "4b", 0.453, 0.2401, 0.2453]], "relaxed_in": "r²SCAN", "starting_structure": "a calculated one from the Open Quantum Materials Database"}, "ground_state": {"method": "r²SCAN", "program": "our DFT code", "energy_above_hull_meV_per_atom": 19, "magnetic_order": "none"}, "notes_on_the_results": {"notes": ["Charges from +1 to −1 were calculated, in a supercell of 54 atoms whose images lie 10.1 Å apart. There, at one mean-value k-point, away from Γ, VASP relaxed 13 defect structures with PBEsol, and then, with r²SCAN, the best at each charge that the defect held. A relaxation stops, often at its first step in the second functional, once it is predicted to gain under 4 meV more in the first or 8 meV in the second, and that gain is counted. One that runs out of steps may have up to 50 meV left. The size correction (after Kumagai and Oba) uses a static permittivity of 12.5 to 13.7 by axis. Of three sites it is on the one that is lowest at a charge of +1, by 0.06 and 0.42 eV in PBEsol. Its other charges were started only there, and on another site its levels may differ. Of the six sites that Cu has, only three were calculated.", "VASP then ran HSE06 on three of the defect's structures and on the perfect cell, with the atoms held. Those are the states that were stable in r²SCAN or might become so, and the hybrid hasn't tested any other charge. The valence-band top is the perfect cell's highest level, moved by r²SCAN's step from its k-point to the true top, and the gap of 1.2 eV is HSE06's by our DFT code. These values leave out spin–orbit coupling, which narrows the ground state's gap by 0.02 eV.", "As the Fermi level rises through the gap, the defect's charge goes from +1 to 0. (+1/0) is shallow: no deeper state of its electron was found, and a hydrogen-like model with a calculated band mass of 0.94 free-electron masses binds it by roughly 0.073 eV. No negative state was found to be stable in the gap (though the crossing (+1/−1) lies only 0.21 eV inside the conduction band).", "Counting from the valence-band top, the study from r²SCAN's energies, in the same gap, has (+1/0) shallow, about 0.073 eV from the conduction-band bottom by a hydrogen-like model.", "At a charge of +1, it has 4 S at 2.42 Å, where Cu had 4 S at 2.29 to 2.33 Å.", "At a charge of −1 the extra electrons spread widely from each of the search's usual starting structures that settled in PBEsol, whose conduction band lies too low. So four distorted starting structures were relaxed again at a k-point where that band lies 0.27 eV higher. None gave a settled structure with those electrons localised in the gap. A DX centre isn't ruled out."], "on_the_method": {"known_error": "Twenty donors' levels were 0.13 eV from measured ones on average, but the eight deeper than 0.1 eV were 0.3 off and the worst 1.2."}}, "run_times": {"this_property": ["Our DFT code, HSE06 single point with band energies (27 atoms, 3×3×3 k-mesh, bands at 5 k-points): 6.3 min on 32 vCPUs (AMD EPYC).", "Our DFT code, r²SCAN single point with band energies (27 atoms, 32 k-points, bands at 4 k-points): 13 s on 16 vCPUs (AMD EPYC).", "Our DFT code, r²SCAN DFPT Γ-point phonons, permittivity and Born charges with their ground state (27 atoms, 45 k-points, 135-point k-mesh for the density and further k-points of its own for the field's response): 14 min on 16 vCPUs (AMD EPYC).", "pydefect, finite-size charge corrections, 14 runs: 2 to 3 s each on 4 vCPUs (AMD EPYC), summing to 29 s.", "Its runs, timed or not, include those on the perfect crystal, and the semilocal search for the defect's structures."]}}